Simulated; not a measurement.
{"formula": "ScPtBi", "space_group": "F-43m", "property": "lattice thermal conductivity", "of": {"temperature_K": 600}, "method": {"name": "the phonons' Boltzmann equation with three-phonon, four-phonon and isotope scattering but none by electrons, and wave-like tunnelling between branches, on forces from r²SCAN", "program": "The DFT code, phono3py 4.13 and FourPhonon 1.3, with our own scripts for the force constants", "known_error": "In our test of r²SCAN near 300 K on 44 crystals that are bonded in three dimensions, it lay typically 13% above single crystals' measured values and 50% above polycrystals', and one in ten was off by a factor of 2. None of those was a metal or a magnet, or held hydrogen."}, "notes": ["The crystal is taken as perfectly ordered, and any mixing of its elements on one kind of site, as in a solid solution, would usually lower the conductivity, and greatly if their masses differ widely.", "The conductivity is a mean over directions, for the perfect lattice as it is at 0 K, whether or not that survives to this temperature.", "The force constants were fitted to the forces in 78 randomly displaced supercells, without the long-range forces of Born charges, which need a gap.", "In r²SCAN the crystal has no gap, or one of under 0.1 eV. Heat that electrons carry, which is most of a good metal's, is left out, and so is their scattering of phonons. In our test, InAs, InSb and black phosphorus, whose calculated gaps are under 0.1 eV, came within 13% of their measured conductivities. Cu, TiC and θ-TaN came within 15% of the lattice's part in published calculations that have that scattering, but W was 4 times as high. Al was about 2 to 3.5 times as high as published even without it. TiN, HfN, TaC and NbC, which were checked for their high values, were 4 to 9 times as high as published lattice parts.", "The strongest bonds set the cubic forces' share, which says little of a loosely held atom.", "The carriers' medians are weighted by the heat that each mode carries, and that of the free path needn't be the product of the other two. These medians follow whichever modes still carry the heat, so more scattering can raise them.", "Branches are counted from the lowest at each wavevector.", "The phonons' mesh has 4,913 wavevectors, and a listed mode's share of the heat is that of all its equivalent wavevectors together. The modes nearest Γ also stand for the longer waves that the mesh misses, so their shares, and those of the lowest frequencies, depend on the mesh.", "Tunnelling between branches is in the conductivity, and is left out of the shares of the heat and of the medians.", "The grains' walls are taken to scatter every phonon.", "The heat capacity and the diffusivity too are the vibrations' alone.", "The supercells' electrons are smeared by 0.2 eV, which weakens any anomaly that comes from the Fermi surface.", "Wavevectors q are in the reciprocal axes of the conventional cell.", "The vibrations are calculated without spin–orbit coupling, which can shift them with such heavy atoms."], "caution": "The crystal's structure or ground state is in some doubt; see the notes after the results.", "structure": {"cell": {"a": 6.487}, "sites": [["Sc", "4a", 0, 0, 0], ["Pt", "4c", 0.25, 0.25, 0.25], ["Bi", "4b", 0.5, 0.5, 0.5]], "relaxed_in": "r²SCAN", "starting_structure": "a calculated one, made by putting other elements into a structure from the Materials Project or the Crystallography Open Database and relaxing it with the learned potential PET-OMat"}, "values": {"conductivity_W_per_m_K": 5.5, "isotopically_pure_conductivity_W_per_m_K": 5.5, "conductivity_in_100_nm_grains_W_per_m_K": 3.4, "frequency_below_which_heat_is_carried_in_100_nm_grains_cm-1": {"50%": 55, "90%": 111}, "percent_of_heat_by_the_lowest_three_branches_in_100_nm_grains": 89, "lattice_thermal_diffusivity_mm2_per_s": 3.0, "isochoric_heat_capacity_MJ_per_m3_K": 1.8, "heat_carriers": {"median_free_path_nm": 41, "median_speed_km_per_s": 1.9, "median_lifetime_ps": 24, "percent_of_heat_capacity_that_carries_half_the_heat": 1.8}, "frequency_below_which_heat_is_carried_cm-1": {"50%": 50, "90%": 84}, "percent_of_heat_by_frequency_cm-1": {"0 to 20": 9, "20 to 40": 25, "40 to 60": 38, "60 to 80": 16, "80 to 100": 5, "100 to 120": 2, "120 to 140": 2, "over 140": 4}, "percent_of_heat_by_branch": {"1": 28, "2": 28, "3": 37, "4": 3, "5": 0, "6": 0, "7 to 9": 4}, "modes_that_carry_the_most_heat": [{"branch": 3, "at": "q = (1/17, 1/17, 1/17)", "equivalent_wavevectors": 8, "frequency_cm-1": 21, "speed_km_per_s": 4.0, "lifetime_ps": 100, "percent_of_heat": 5.2}, {"branch": 3, "at": "q = (4/17, 2/17, 0)", "equivalent_wavevectors": 24, "frequency_cm-1": 51, "speed_km_per_s": 3.3, "lifetime_ps": 50, "percent_of_heat": 3.4}, {"branch": 3, "at": "q = (3/17, 1/17, 1/17)", "equivalent_wavevectors": 24, "frequency_cm-1": 39, "speed_km_per_s": 3.6, "lifetime_ps": 35, "percent_of_heat": 3.2}, {"branch": 3, "at": "q = (2/17, 0, 0)", "equivalent_wavevectors": 6, "frequency_cm-1": 23, "speed_km_per_s": 3.8, "lifetime_ps": 92, "percent_of_heat": 3.1}, {"branch": 3, "at": "q = (3/17, 3/17, 1/17)", "equivalent_wavevectors": 24, "frequency_cm-1": 50, "speed_km_per_s": 3.4, "lifetime_ps": 41, "percent_of_heat": 2.9}, {"branch": 1, "at": "q = (1/17, 1/17, 1/17)", "equivalent_wavevectors": 8, "frequency_cm-1": 10, "speed_km_per_s": 2.0, "lifetime_ps": 190, "percent_of_heat": 2.5}, {"branch": 2, "at": "q = (1/17, 1/17, 1/17)", "equivalent_wavevectors": 8, "frequency_cm-1": 10, "speed_km_per_s": 2.0, "lifetime_ps": 190, "percent_of_heat": 2.5}, {"branch": 3, "at": "q = (4/17, 2/17, 2/17)", "equivalent_wavevectors": 24, "frequency_cm-1": 56, "speed_km_per_s": 3.2, "lifetime_ps": 34, "percent_of_heat": 2.1}], "heat_capacity_weighted_anharmonic_linewidth_percent_of_frequency": 1.3, "cubic_forces_at_classical_thermal_displacements_percent_of_harmonic": 24, "four_phonon_percent_of_heat_carrying_phonons_scattering": 15, "tunnelling_percent_of_conductivity": 1}, "ground_state": {"method": "r²SCAN", "program": "dft", "energy_above_hull_meV_per_atom": 0, "magnetic_order": "none"}, "notes_on_the_results": {"notes": ["The conductivity would be 20% higher without four-phonon scattering, and 1% lower in the relaxation-time approximation.", "Our own correction for the longest sound waves, which phono3py's mesh samples poorly, gives 8% of the conductivity.", "By the fitted force constants, the lowest optical mode at Γ is 133 cm⁻¹, with 51% of its kinetic energy on Pt and 49% on Bi; and the lowest mode of the waves that double the cell, at L, is 62 cm⁻¹, moving the atoms mostly across the wavevector, with 57% of its kinetic energy on Pt and 40% on Bi. A mode can be low because its atoms are heavy, so these shares needn't show which atom is held most loosely.", "A separate calculation of its harmonic spectrum, by frozen waves, found no imaginary mode at its own wavevectors.", "The remaining notes are on the crystal's structure and ground state.", "The ground state's bands, in r²SCAN, touch or overlap only slightly, and that functional can close a real gap."]}, "run_times": {"this_property": ["Drawing of randomly displaced supercells: 1 s on 4 vCPUs (AMD EPYC).", "r²SCAN single point, 76 runs: from 11 s (18 atoms, 48 k-points) to 59 s (30 atoms, 80 k-points) on 16 vCPUs (AMD EPYC), summing to 24 min.", "r²SCAN single point, 6 runs (18 atoms, 36 k-points): 25 to 33 s each on 4 vCPUs (AMD EPYC), summing to 2.9 min.", "phono3py and FourPhonon, phonon Boltzmann transport with three-phonon scattering and randomly sampled four-phonon processes, after a fit of force constants to given forces (3 atoms, 4,913 three-phonon q-points): 1.8 min on 16 vCPUs (AMD EPYC).", "Together these used 7.1 vCPU-hours."]}}